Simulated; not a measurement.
{"formula": "CaLu2O4", "space_group": "Pnma", "property": "point defect", "of": {"defect": "F on O's site", "site": ["O", "4c", 0.491, 0.25, 0.2858]}, "method": {"name": "r²SCAN supercell at one k-point, searched from several starting structures in PBEsol, corrected for its size, and set against HSE06's band edges", "program": "VASP 6.6.1, with our DFT code for the band edges and the permittivity, and pydefect 0.10.1 for the correction", "known_error": "Twenty donors' levels were 0.15 eV from measured ones on average, but the seven deeper than 0.1 eV were 0.4 off and the worst 1.4; formation energies were 0.5 eV off for Schottky and Frenkel pairs, nearly all in halides, and a like calculation of neutral oxygen vacancies was 0.8 eV off."}, "notes": ["The remaining notes are on the crystal's structure and ground state.", "The gap in r²SCAN is typically 20 to 30% too narrow, by our tests."], "caution": "Some of these results are doubtful; see the notes after them.", "values": {"host_band_gap_eV": 5.35, "stable_charges": [1, 0], "further_charges_may_be_stable": true, "transition_levels": [{"charges": "+1/0", "above_valence_band_eV": null, "below_conduction_band_eV": null}], "formation_energy_with_fermi_level_at_valence_band_top_eV": {"+1": -3.79, "0": null}, "formation_energy_with_fermi_level_in_mid_gap_eV": -1.12, "growth_for_these_energies": {"favours_the_defect": "most", "chemical_potentials_from_elements_at_0_K_eV": {"F": -6.37, "O": -6.43}, "in_equilibrium_with": ["the phases into which the crystal would decompose, in its place", "elemental Lu", "solid CaO from the Materials Project", "solid Lu₂O₃ from the Materials Project", "solid CaF₂ from the Materials Project"]}}, "structure": {"cell": {"a": 9.692, "b": 3.285, "c": 11.549}, "sites": [["Ca", "4c", 0.2454, 0.25, 0.1489], ["Lu", "4c", 0.0769, 0.25, 0.8895], ["Lu", "4c", 0.0786, 0.25, 0.3876], ["O", "4c", 0.0781, 0.25, 0.5801], ["O", "4c", 0.2866, 0.25, 0.8185], ["O", "4c", 0.3685, 0.25, 0.5214], ["O", "4c", 0.491, 0.25, 0.2858]], "relaxed_in": "r²SCAN", "starting_structure": "a measured one from the Crystallography Open Database"}, "ground_state": {"method": "r²SCAN", "program": "our DFT code", "energy_above_hull_meV_per_atom": 32, "magnetic_order": "none"}, "notes_on_the_results": {"notes": ["Charges from +1 to −1 were calculated, in a supercell of 84 atoms whose images lie 9.7 Å apart. There, at one mean-value k-point, away from Γ, VASP relaxed twelve defect structures with PBEsol, and then, with r²SCAN, the best at each charge that the defect held. A relaxation stops, often at its first step in the second functional, once it is predicted to gain under 4 meV more in the first or 8 meV in the second, and that gain is counted. One that runs out of steps may have up to 50 meV left. The size correction (after Kumagai and Oba) uses a static permittivity of 18 to 48 by axis. Of three sites it is on the one that is lowest at a charge of +1, by 0.09 and 0.36 eV in PBEsol. Its other charges were started only there, and on another site its levels may differ. Of the four sites that O has, only three were calculated.", "Aligned by the mean electrostatic potential, HSE06's valence-band top lies 0.94 eV below r²SCAN's, and its conduction-band bottom 0.35 eV above r²SCAN's, whose gap is 4.05 eV with the supercell's settings. Unless it is said below, a deep level stays put while those edges move, so its depth changes by that edge's shift.", "The level (+1/0) isn't settled: at a charge of 0, the search for a trapped electron found only one that has at most a quarter of its orbital on any one atom, and whose depth this method can't give. Such a carrier can still be a small polaron that one atom shares with its neighbours. By r²SCAN or r²SCAN+rVV10, with the self-interaction taken out, most that we examined had over two thirds of their orbital on seven atoms. It isn't known whether the defect can turn negative.", "At a charge of +1, it has 3 Lu at 2.26 to 2.31 Å and 1 Ca at 2.67 Å, where O had 3 Lu at 2.14 to 2.17 Å and 1 Ca at 2.58 Å.", "These energies put the crystal 32 meV per atom above its competing phases of other formulas, so it is taken as level with them, which narrows the chemical potentials' range or fixes them.", "At a charge of −1 the extra electrons spread widely from each of the search's usual starting structures that settled in PBEsol, whose conduction band lies too low. So four distorted starting structures were relaxed again at a k-point where that band lies 0.70 eV higher. None gave a settled structure with those electrons localised in the gap. A DX centre isn't ruled out.", "These further numbers aren't settled. At a charge of 0 the search for a trapped electron found one that is bound by 0.38 eV, but only 25% of it lies on its leading atom. The distortion that traps the electron costs 1.14 eV, so that its light would peak at 3.83 eV.", "These numbers aren't settled, and are only for information. With the Fermi level at the valence-band top, the formation energy came out at 1.54 eV or less at a charge of 0. A bound isn't a run's energy, but that of the next charge with a weakly bound carrier added.", "F₂ and O₂ are taken as no richer than at 1000 K and 1 bar, and all else is at 0 K. With the Fermi level less than 3.79 eV above the valence-band top its energy is below zero, so it would form until it had pushed the Fermi level back.", "Only the nearest neighbours are listed, so longer bonds may be left out. HSE06 often makes so wide a gap too narrow, by a few tenths of an eV or, in the widest, by over 2 eV, so levels may lie further from one edge or both than is given, and one just inside the true gap may be missed. The edges' error also passes into the formation energies of charged states, and of those with a shallow or localised carrier."]}, "run_times": {"this_property": ["Our DFT code, r²SCAN single point (28 atoms, 24 k-points): 21 s on 4 vCPUs (Intel Xeon 6975P-C).", "Our DFT code, HSE06 single point (28 atoms, 12 k-points): 70 s on 16 vCPUs (Intel Xeon).", "Our DFT code, r²SCAN single point with band energies (28 atoms, 81 k-points, bands at 4 k-points): 30 s on 4 vCPUs (Intel Xeon 6975P-C).", "Our DFT code, r²SCAN DFPT Γ-point phonons, permittivity and Born charges with their ground state (28 atoms, 24 k-points, further k-points of its own for the field's response): 1.8 min on 16 vCPUs (AMD EPYC).", "pydefect, finite-size charge corrections, 18 runs: 2 to 5 s each on 4 vCPUs, summing to 50 s.", "Its runs, timed or not, include those on the perfect crystal, and any on an element, but not those behind its hull of competing phases."]}}